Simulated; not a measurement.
{"formula": "Mn3Rh4Sn", "space_group": "I4/mmm", "property": "magnetocrystalline anisotropy and orbital moments", "method": {"name": "r²SCAN with spin–orbit coupling, in the projected form, by second variation, summed by tetrahedra", "program": "dft", "known_error": "On 20 ferromagnetic metals in our tests, given their measured structures and orders, it had the measured easy direction for 16 and the anisotropy constant within a factor of two for 10, but another order can reverse its sign. r²SCAN has no unique form for spins that can tilt. On 60 random magnets with small cells, in the DFT code but with smearing, older PAW data and coarser k-meshes, the spin–orbit part in its multicollinear form, which we trust less, differed from the projected form's by a median of 21%, and had the other sign for 6. In the projected form, second variation came within 10% of self-consistent runs for 56 of the 58 of those that had both."}, "notes": ["These values belong to the calculated collinear order, which may well not be the real one, and another order would have others.", "The anisotropy is for 0 K, and includes the dipolar energy. We haven't tested the orbital moments against measurements.", "An element's sites are numbered as they come in the structure.", "The remaining notes are on the crystal's structure and ground state.", "r²SCAN can give a metal moments that are too large, or that the real one lacks, and can choose the wrong order.", "r²SCAN's large moments on Mn made several metals' volumes over 5% too large in our tests."], "structure": {"cell": {"a": 4.357, "c": 12.341}, "sites": [["Mn", "2a", 0, 0, 0], ["Mn", "4e", 0, 0, 0.2482], ["Rh", "8g", 0, 0.5, 0.1275], ["Sn", "2b", 0, 0, 0.5]], "relaxed_in": "r²SCAN", "starting_structure": "a calculated one from the Alexandria database"}, "values": {"anisotropy_constant_MJ_per_m3": -0.18, "anisotropy_energy_meV_per_magnetic_atom": -0.044, "easy_plane_at_right_angles_to": "c", "direction_is_clear_of_the_k_point_error": true, "field_that_turns_it_out_of_the_plane_T": 0.34, "spin_magnetisation_T": 1.36, "orbital_moments_μB": {"spins along c": {"Mn1": 0.021, "Mn2": 0.02, "Rh": 0.007, "Sn": 0.003}, "spins along a": {"Mn1": 0.018, "Mn2": 0.02, "Rh": 0.006, "Sn": 0.003}}}, "ground_state": {"method": "r²SCAN", "program": "dft", "energy_above_hull_meV_per_atom": 0, "magnetic_order": "ferromagnetic"}, "notes_on_the_results": {"notes": ["Spin–orbit coupling is added to the collinear state by second variation. In r²SCAN the spin moments within atomic spheres are Mn1 3.96, Mn2 3.91, Rh 0.48, Sn −0.04 μB. The magnetic atoms are taken to be those of Mn1 and Mn2.", "The spins lie in the plane at right angles to c. Along c they cost 0.044 meV per magnetic atom more, so K = −0.182 MJ/m³, to within about 0.056 from the k-points and how they are summed.", "In meV per magnetic atom, the energy along a less that along c is made of −0.0313 from spin–orbit coupling in second variation with smearing, −0.0074 from removing the smearing and −0.0058 from the dipolar fields between the atoms (without a sample's shape). Half the change in each element's spin–orbit energy is Mn +0.0159, Rh −0.0773, Sn +0.0386. That splits what two elements cause together equally between them, and would add up to the first part if second order were exact.", "Orbital moments are means over a site's atoms, projected on orthogonalised (Löwdin) atomic orbitals, in second variation, and positive where parallel to the atom's spin.", "As a magnet it has no easy axis, and so no magnetic hardness.", "The dipolar part is summed over the spin density of the run without spin–orbit coupling. It leaves out each atom's field on itself, taking an atom to be all the points that lie nearest to it.", "In its projected form, r²SCAN sees the spin density only along the direction that is being tested, so a tilt of the spins away from that direction has no exchange field.", "The finest k-mesh has 3,456 points. The directions' energies are summed on it by tetrahedra, which have no smearing but converge more slowly with the k-mesh. The density, the spin and orbital moments and the elements' shares have a Gaussian smearing of 0.1 eV. The PAW data and the cutoff, of 528 eV, are the defaults of the DFT code."]}, "run_times": {"this_property": ["r²SCAN single point (8 atoms, 432 k-points, spin-polarised): 20 s on 4 vCPUs (Intel Xeon).", "NumPy and SciPy, dipolar sum over the spin density: 4 s on 4 vCPUs (Intel Xeon).", "r²SCAN single point with force-theorem magnetic anisotropy, continued from the converged state (8 atoms, 432 k-points, 3,456-point k-mesh for the non-self-consistent bands, spin-polarised): 3.1 min on 4 vCPUs (Intel Xeon).", "Together these used 14 vCPU-minutes."]}}